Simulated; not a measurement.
{"formula": "SrBi2Ta2O9", "space_group": "Cmc2_1", "property": "vacancy", "of": {"defect": "Ta vacancy", "charge": 0}, "method": {"name": "r²SCAN+rVV10 supercell, relaxed in a fixed cell", "program": "dft", "known_error": "In 25 pure metals the vacancy's energy was 0.3 eV from the measured one on average and up to 1.1 eV off, and five vacancies other than O's in compounds with a gap were 0.2 to 1.1 eV too low; no alloy or metallic compound was checked, and of magnetic compounds only two oxides, whose O vacancies were 0.3 and 0.9 eV too high."}, "notes": ["Only the neutral defect was calculated, though in a crystal with a gap a charged one may cost less.", "The values leave out spin–orbit coupling.", "The remaining notes are on the crystal's structure and ground state.", "A crystal with this formula and space group has been made, but this one began from another, predicted structure, and needn't have the same arrangement of atoms.", "Without spin–orbit coupling, a wide gap in r²SCAN+rVV10 of an oxide of Bi is typically within about 10% of the measured edge of absorption.", "With spin–orbit coupling a gap in r²SCAN+rVV10 is usually too narrow, so it needn't be nearer the real one than the gap without."], "caution": "Some of these results are doubtful; see the notes after them.", "values": {"formation_energy_with_its_atom_put_in_its_element_eV": null, "element_as": null, "change_of_net_moment_muB": null}, "structure": {"cell": {"a": 30, "b": 5.529, "c": 5.512}, "sites": [["Sr", "4a", 0, 0.2452, 0], ["Bi", "8b", 0.1978, 0.2712, 0.564], ["Ta", "8b", 0.0691, 0.2536, 0.5001], ["O", "4a", 0, 0.2089, 0.5018], ["O", "8b", 0.0556, 0.5009, 0.7503], ["O", "8b", 0.0685, -0.0011, 0.2522], ["O", "8b", 0.131, 0.324, 0.5017], ["O", "8b", 0.2154, 0.39, 0.2151]], "relaxed_in": "r²SCAN+rVV10", "starting_structure": "a calculated one from the Materials Project"}, "ground_state": {"method": "r²SCAN+rVV10", "program": "dft", "energy_above_hull_meV_per_atom": 120, "magnetic_order": "none"}, "notes_on_the_results": {"notes": ["Another defect let the crystal relax to a form that is 8 meV per atom lower, so the crystal is unstable at 0 K, and these numbers are for the undistorted form.", "Its energy isn't settled. Of the 73 atoms over 5.3 Å away, it moves 11 by more than the 0.5 Å that is allowed. The largest such move is O's 1.54 Å, so the supercell may be too small for it, or the crystal unstable. With the atom put back, the supercell doesn't return to the crystal's state, but stays 0.49 eV above it. In a supercell of 112 atoms that repeats every 11.1 Å, the calculation gave 14.39 eV for the vacancy, against bcc Ta (space group Im-3m). Relaxed again without the vacancy, the supercell stays 0.49 eV above the undistorted crystal, so the vacancy is set against the undistorted one, with only 0.05 eV taken off for that. The cell's net moment changed by 1.00 μB. A lone vacancy's energy in this crystal may be very different, so nothing here counts as a value. A learned potential (PET-OMat) gave DFT its first guess. Ten further starting structures for DFT had a new bond or two between the vacancy's anions, or one anion moved into the empty site. Those gave no clearly lower form.", "The remaining notes are on the crystal's structure and ground state.", "The crystal's relaxation moved far from the starting structure.", "The crystal lies 120 meV per atom above another structure of this formula, a measured one (COD 1525918) in space group Cmc2_1 too but with its atoms arranged differently."]}, "run_times": {"this_property": ["The learned potential PET-OMat, relaxations of a supercell with a vacancy (111 atoms, 1 defect position): 8.3 min on 16 vCPUs (AMD EPYC).", "r²SCAN+rVV10 relaxation in a fixed cell, 25 runs (3 k-points): from 1.9 min (111 atoms, spin-polarised, 8 steps) to 8.1 min (111 atoms, 24 steps) on 16 vCPUs, summing to 88 min.", "r²SCAN+rVV10 single point, 29 runs: from 32 s (28 atoms, 48 k-points) to 3.5 min (111 atoms, 3 k-points, spin-polarised) on 16 vCPUs (Intel Xeon), summing to 46 min.", "r²SCAN+rVV10 single point (28 atoms, 12 k-points): 16 s on 4 vCPUs (Intel Xeon).", "Together these used 38 vCPU-hours.", "Its runs, timed or not, include those on the perfect crystal, but not any shared ones behind its element's energy."]}}